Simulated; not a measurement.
{"formula": "NaCu3Ru4O12", "space_group": "Im-3", "property": "band gap", "method": {"name": "HSE06, without phonons or spin–orbit coupling", "program": "dft", "known_error": "In our tests HSE06 and r²SCAN disagreed on which magnets are half-metals, as on Co₂MnSi and Co₂FeSi, and we have no test of one spin's gap against measurement."}, "notes": ["HSE06 exaggerates a metal's splitting of the spins, and can make a half-metal of one that really has no such gap, or no moments.", "The calculation keeps the crystal's symmetry, so it could miss a gap that needs orbitals or charges to order, or atoms to pair.", "Spin–orbit coupling, which is left out, can open a gap in a partly filled 4d or 5d shell.", "The remaining notes are on the crystal's structure and ground state.", "Without a U, r²SCAN can turn an insulating oxide or halide with moments into a metal.", "r²SCAN can give a metal moments that are too large, or that the real one lacks, and can choose the wrong order."], "caution": "Some of these results are doubtful; see the notes after them.", "values": {"band_gap_eV": 0.0, "gap_of_one_spin_eV": 2.83}, "structure": {"cell": {"a": 7.38}, "sites": [["Na", "2a", 0, 0, 0], ["Cu", "6b", 0, 0.5, 0.5], ["Ru", "8c", 0.25, 0.25, 0.25], ["O", "24g", 0, 0.1755, 0.3118]], "relaxed_in": "r²SCAN", "starting_structure": "a measured one from the Crystallography Open Database"}, "ground_state": {"method": "r²SCAN", "program": "dft", "energy_above_hull_meV_per_atom": 0, "band_gap_eV": 0.0, "magnetic_order": "ferrimagnetic"}, "notes_on_the_results": {"notes": ["It is a half-metal in HSE06: the majority spin has a gap of 2.83 eV, with the Fermi level about 1.0 eV above the gap's lower edge.", "HSE06's state is the lower of two that were found with the d or f orbitals filled differently, by 9 meV per atom.", "In r²SCAN it is a half-metal too.", "The remaining notes are on the crystal's structure and ground state.", "The ground state leaves out spin–orbit coupling, which is strong on Ru, and can change or remove the moments, and with them the order and any gap."]}, "run_times": {"this_property": ["HSE06 single point with band energies (20 atoms, 5×5×5 k-mesh, bands at 9 k-points, spin-polarised): 11 min on 16 vCPUs (AMD EPYC).", "HSE06 single point with band energies (20 atoms, 5×5×5 k-mesh, bands at 9 k-points, spin-polarised): 25 min on 32 vCPUs (Intel Xeon).", "PBEsol+U single point, 2 runs (20 atoms, 3×3×3 k-mesh, spin-polarised): 7 to 58 s each on 4 vCPUs.", "PBEsol+U search for the lowest filling of the orbitals (20 atoms, 3×3×3 k-mesh, spin-polarised, light settings): 8.8 min on 4 vCPUs (Intel Xeon Platinum 8488C).", "PBEsol+U single point, 2 runs (20 atoms, 3×3×3 k-mesh, spin-polarised): 12 to 21 s each on 4 vCPUs.", "Together these used 17 vCPU-hours."]}}